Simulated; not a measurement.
{"formula": "ZrS3", "space_group": "P2_1/m", "property": "point defect", "of": {"defect": "O on S's site", "site": ["S", "2e", 0.7375, 0.25, 0.4456]}, "method": {"name": "HSE06 supercell at one k-point, with the atoms held where r²SCAN+rVV10 left them after a search in PBEsol, and corrected for its size", "program": "VASP 6.6.1, with our DFT code for the band gap and the permittivities, and pydefect 0.10.1 for the correction", "known_error": "This sort of defect wasn't checked systematically, but donors' levels deeper than 0.1 eV were 0.3 eV from measured ones on average, and anion vacancies' 0.5 eV."}, "notes": ["Charges from +2 to −2 were calculated, in a supercell of 48 atoms whose images lie 9.8 Å apart. There, at one mean-value k-point, away from Γ, VASP relaxed 17 defect structures with PBEsol, and then, with r²SCAN+rVV10, the best at each charge that the defect held. A relaxation stops, often at its first step in the second functional, once it is predicted to gain under 4 meV more in the first or 8 meV in the second, and that gain is counted. One that runs out of steps may have up to 50 meV left. The size correction (after Kumagai and Oba) uses a static permittivity of 6.0 to 15.4 by axis. Of three sites it is on the one that is lowest at a charge of 0, by 0.24 and 0.26 eV in PBEsol. Its other charges were started only there, and on another site its levels may differ.", "VASP then ran HSE06 on one of the defect's structures and on the perfect cell, with the atoms held. Those are the states that were stable in r²SCAN or might become so, and the hybrid hasn't tested any other charge. The valence-band top is the perfect cell's highest level, moved by r²SCAN's step from its k-point to the true top, and the gap of 2.0 eV is HSE06's by our DFT code.", "An electron that might trap itself beside it wasn't sought. Only the nearest neighbours are listed, so longer bonds may be left out.", "The remaining notes are on the crystal's structure and ground state.", "The gap in r²SCAN+rVV10 is typically 20 to 30% too narrow, by our tests."], "values": {"host_band_gap_eV": 1.98, "stable_charges": [0], "transition_levels": []}, "structure": {"cell": {"a": 5.147, "b": 3.637, "c": 9.014, "beta": 97.38}, "sites": [["Zr", "2e", 0.2153, 0.25, 0.3453], ["S", "2e", 0.0274, 0.25, 0.8285], ["S", "2e", 0.626, 0.25, 0.8317], ["S", "2e", 0.7375, 0.25, 0.4456]], "relaxed_in": "r²SCAN+rVV10", "starting_structure": "a calculated one from the Materials Project"}, "ground_state": {"method": "r²SCAN+rVV10", "program": "our DFT code", "energy_above_hull_meV_per_atom": 0, "magnetic_order": "none"}, "notes_on_the_results": {"notes": ["The defect is neutral at every Fermi level, with no level found in the gap. No positive state was found to be stable in the gap. No negative state was found to be stable in the gap.", "Counting from the valence-band top, the study from r²SCAN+rVV10's energies, in the same gap, has no level in the gap.", "At a charge of 0, it has 3 Zr at 2.13 to 2.37 Å, where S had 4 Zr at 2.61 to 2.73 Å, and lies 0.6 Å off the site."]}, "run_times": {"this_property": ["Our DFT code, r²SCAN single point, 2 runs (8 atoms): 8 s (60 k-points) and 21 s (210 k-points) on 4 vCPUs (Intel Xeon).", "Our DFT code, r²SCAN single point with band energies, 4 runs (8 atoms): from 9 s (60 k-points, bands at 125 k-points) to 20 s (120 k-points, bands at 4 k-points) on 4 vCPUs (Intel Xeon), summing to 58 s.", "Our DFT code, HSE06 single point with band energies (8 atoms, 96 k-points, bands at 3 k-points): 46 s on 16 vCPUs (AMD EPYC).", "Our DFT code, r²SCAN DFPT Γ-point phonons, permittivity and Born charges with their ground state (8 atoms, 96 k-points, 96-point k-mesh for the density and further k-points of its own for the field's response): 16 s on 16 vCPUs (AMD EPYC).", "pydefect, finite-size charge corrections, 14 runs: 1 to 3 s each on 4 vCPUs, summing to 26 s.", "Its runs, timed or not, include those on the perfect crystal, and the semilocal search for the defect's structures."]}}